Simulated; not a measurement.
{"formula": "TlInSn2Br6", "space_group": "R3", "property": "spin–orbit splittings at the band edges", "method": {"name": "r²SCAN with spin–orbit coupling", "program": "dft", "known_error": "In our tests on 11 semiconductors with no atom heavier than tellurium, r²SCAN's split-off energies were typically 5% under the measured ones (in Carrier and Wei, arXiv:cond-mat/0403409), while its gaps are usually too narrow, and its spin splittings have had only one test against measurement (Sakano et al., arXiv:1205.3005)."}, "notes": ["The bands, and so the gap, were made self-consistent with spin–orbit coupling, with no atom moved.", "Coordinates of k are in the reciprocal axes of the conventional cell.", "The remaining notes are on the crystal's structure and ground state.", "Without spin–orbit coupling, the gap in r²SCAN+rVV10 of a halide of Tl or Pb is typically about 10% too narrow.", "With spin–orbit coupling a gap in r²SCAN+rVV10 is usually too narrow, so it needn't be nearer the real one than the gap without."], "caution": "The crystal's structure or ground state is in some doubt; see the notes after the results.", "structure": {"cell": {"a": 8.492, "c": 16.383}, "sites": [["Tl", "3a", 0, 0, 0], ["In", "3a", 0, 0, 0.497], ["Sn", "3a", 0, 0, 0.2474], ["Sn", "3a", 0, 0, 0.7446], ["Br", "9b", 0.0588, 0.4216, 0.5123], ["Br", "9b", 0.0673, 0.6476, 0.0179]], "relaxed_in": "r²SCAN+rVV10", "starting_structure": "a calculated one from the Alexandria database"}, "values": {"r²SCAN_gap_without_the_coupling_eV": 2.9, "r²SCAN_gap_with_the_coupling_eV": 2.72, "valence_top_at": "near k = (0, 0, 0.19)", "conduction_bottom_at": "near k = (0, 0.62, 0.5)", "valence_spin_splitting_meV": 21, "valence_spin_splitting_coefficient_α_eV_Å": 0.15, "conduction_spin_splitting_meV": 110}, "ground_state": {"method": "r²SCAN+rVV10", "program": "dft", "energy_above_hull_meV_per_atom": 51, "magnetic_order": "none"}, "notes_on_the_results": {"notes": ["Without the coupling, neither edge is a threefold level that lies clear of the other bands, so no split-off energy is given.", "Spins at the valence edge: the band's two branches lie 21 meV apart. The edge lies 0.072 Å⁻¹ from Γ, where time reversal makes them meet, and 5.5 meV higher than the band there. Near Γ they part by 2αk, with a linear coefficient α of 0.15 eV Å along [0 0 1] and 0.08 across it. The spins mix Rashba's pattern with a radial one. Their component along any one axis makes up at most 69% of their squared length, with each direction of k weighted by its splitting squared. But the spin–orbit field that splits the branches keeps less to one axis than the spins do, since they follow it more fully along some axes than along others. The field's share, which is the largest α² over the sum of α² along α's three principal axes, is 62%, and counts as the overall share. Rashba's pattern makes up 19% of the spins' squared length, with the same weights.", "Spins at the conduction edge: the band's two branches lie 113 meV apart. The edge is a valley away from the k-points at which time reversal makes them meet, so it has no linear coefficient. Of such points the band comes nearest to the edge at the zone-boundary point k = (0, 0.5, 1), 114 meV higher, near which its branches part by 2αk, with α of 0.69 eV Å along [2 −1 3], 0.34 roughly along [2 3 0], and next to nothing at right angles to both.", "The remaining notes are on the crystal's structure and ground state.", "The crystal's relaxation moved far from the starting structure."]}, "run_times": {"this_property": ["r²SCAN single point, 2 runs (10 atoms): 7 s (3×3×3 k-mesh) and 14 s (5×5×5 k-mesh) on 4 vCPUs (AMD EPYC).", "r²SCAN single point with band energies, 3 runs (10 atoms, 3×3×3 k-mesh): from 11 s (bands at 15 k-points) to 21 s (bands at 47 k-points) on 4 vCPUs (AMD EPYC), summing to 48 s.", "r²SCAN+SOC single point with band energies (10 atoms, 3×3×3 k-mesh, with a search for the band edges over many further k-points): 30 s on 16 vCPUs (Intel Xeon).", "Together these used 13 vCPU-minutes."]}}